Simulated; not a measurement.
{"formula": "VCoPt6", "space_group": "P4/mmm", "property": "altermagnetism and spin splitting", "method": {"name": "r²SCAN", "program": "dft", "known_error": "Its classing of a given order agreed with a second analysis for all 137 antiferromagnets in our tests, so it is as sure as the calculated order and structure."}, "notes": ["The values leave out spin–orbit coupling.", "The remaining notes are on the crystal's structure and ground state.", "r²SCAN can give a metal moments that are too large, or that the real one lacks, and can choose the wrong order."], "structure": {"cell": {"a": 5.495, "c": 3.866}, "sites": [["V", "1a", 0, 0, 0], ["Co", "1c", 0.5, 0.5, 0], ["Pt", "2f", 0, 0.5, 0], ["Pt", "4k", 0.2477, 0.2477, 0.5]], "relaxed_in": "r²SCAN", "starting_structure": "a calculated one from the Alexandria database"}, "values": {"is_altermagnet": false, "largest_spin_moment_within_a_sphere_μB": 2.35}, "ground_state": {"method": "r²SCAN", "program": "dft", "energy_above_hull_meV_per_atom": 0, "magnetic_order": "antiferromagnetic"}, "notes_on_the_results": {"notes": ["In the calculated order, spins are opposed in all of the V–V pairs at 3.87 Å and in half of the Co–V pairs at 3.89 Å. The real crystal's pattern can be another.", "It isn't an altermagnet, since a translation takes one spin's atoms to the other's, which makes the two spins' bands the same at every k-point. None of the orders that were searched is one."]}}